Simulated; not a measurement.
{"formula": "Au8Zn2Si", "space_group": "Immm", "property": "relaxed structure and formation energy", "method": {"name": "r²SCAN", "program": "dft", "known_error": "On alloys and other crystals with few anions or none in our tests, it missed measured formation enthalpies by 0.05 eV per atom and volumes by 1.5% on average. Its competing phases and elements may have used any of our builds. Put on one zero, their energies agreed within 0.13 meV per atom in nine of ten, but about one magnetic run in fifty ended in another state."}, "notes": ["DFT took every step of the relaxation. No distortion of lower symmetry was looked for, except any that an order of spins or orbitals brings, so the crystal may be unstable against one.", "The values with spin–orbit coupling rest on a further run, with no atom moved. All the others leave it out.", "The hull is built from a list of measured and predicted phases of these elements, in the same method. Most of those were relaxed by a learned potential and then loosely by DFT, which in a few left the potential's cell as it was.", "In our tests the cohesive energies of 22 transition metals missed by 0.4 eV per atom on average, and a compound carries its elements' errors in proportion.", "The states at the Fermi level are averaged over about 0.1 eV.", "A label such as Au1 counts that element's sites, in the structure's order.", "The formation energy is relative to fcc Au, hcp Zn and diamond Si.", "Our list of phases has no other structure of this formula, so none was compared."], "caution": "Some of these results are doubtful; see the notes after them.", "values": {"formation_energy_eV_per_atom": -0.071, "energy_above_hull_meV_per_atom": 42, "cohesive_energy_eV_per_atom": 3.25, "band_gap_eV": 0.0, "states_at_fermi_level_per_eV_per_atom": 0.29, "unenhanced_sommerfeld_coefficient_mJ_per_K2_per_mol_of_atoms": 0.68, "density_g_per_cm3": 15.34, "volume_Å3_per_atom": 17.07, "magnetic_order": "none", "formation_energy_with_spin_orbit_eV_per_atom": -0.078, "band_gap_with_spin_orbit_eV": 0.0, "states_at_fermi_level_with_spin_orbit_per_eV_per_atom": 0.29, "dimensions_of_bonding": 3, "is_polar": false, "nearest_neighbours_Å": {"Au–Si": 2.46, "Au–Zn": 2.71, "Au–Au": 2.79}, "neighbours": {"Au1": "2 Si at 2.70 Å, 8 Au at 2.87 to 3.14 Å and 2 Zn at 2.91 Å", "Au2": "8 Au (2 at 2.79, 4 at 2.87 and 2 at 3.14 Å) and 4 Zn (2 at 2.81 and 2 at 3.07 Å)", "Au3": "1 Si at 2.46 Å, 3 Zn (2 at 2.71 and 1 at 3.09 Å) and 6 Au (1 at 2.79, 4 at 2.87 and 1 at 2.89 Å)", "Zn": "12 Au at 2.71 to 3.09 Å [anticuboctahedron]", "Si": "8 Au (4 at 2.46 and 4 at 2.70 Å) [cube]"}, "lowest_mixture_of_other_formulas": [{"formula": "Au3Zn", "space_group": "Cmce", "share_of_atoms": 0.727, "formation_energy_eV_per_atom": -0.149, "structure_is_from": "the Materials Project"}, {"formula": "Au4Si", "space_group": "I-42m", "share_of_atoms": 0.227, "formation_energy_eV_per_atom": -0.019, "structure_is_from": "OQMD"}, {"formula": "Si", "share_of_atoms": 0.045}], "energy_above_that_mixture_meV_per_atom": 42}, "structure": {"cell": {"a": 4.401, "b": 6.126, "c": 13.93}, "sites": [["Au", "4g", 0, 0.2545, 0], ["Au", "4i", 0, 0, 0.196], ["Au", "8l", 0, 0.2356, 0.3673], ["Zn", "4j", 0.5, 0, 0.3213], ["Si", "2b", 0, 0.5, 0.5]], "relaxed_in": "r²SCAN", "before_relaxation": {"source": "a calculated one from the Alexandria database", "space_group": "C2/m", "cell": {"a": 16.828, "b": 4.219, "c": 5.845, "beta": 109.77}, "sites": [["Au", "4i", 0.1074, 0, 0.4165], ["Au", "4i", 0.1455, 0, 0.9455], ["Au", "4i", 0.2848, 0, 0.7073], ["Au", "4i", 0.4826, 0, 0.2422], ["Zn", "4i", 0.3173, 0, 0.2768], ["Si", "2a", 0, 0, 0]]}}, "notes_on_the_results": {"notes": ["The crystal's relaxation began in space group C2/m with 11 atoms in the primitive cell, and ended within 0.03 Å of the higher symmetry of space group Immm.", "Started from a learned potential's guess instead, DFT relaxes the crystal into another form, which isn't clearly lower.", "No lower state came from starting with parallel spins."]}, "run_times": {"relaxation_and_ground_state": ["The learned potential PET-MAD, first guess at the structure, which DFT may not use (11 atoms): 21 s on 4 vCPUs (AMD EPYC).", "r²SCAN single point, 4 runs (11 atoms): from 8 s (160 k-points, light settings) to 16 s (64 k-points, spin-polarised) on 4 vCPUs (AMD EPYC), summing to 49 s.", "r²SCAN single point, 5 runs (11 atoms): from 6 s (160 k-points, spin-polarised, light settings) to 16 s (480 k-points) on 16 vCPUs, summing to 50 s.", "r²SCAN relaxation, 6 runs (11 atoms): from 8 s (80 k-points, 7 steps) to 42 s (243 k-points, 15 steps) on 16 vCPUs, summing to 2.5 min.", "r²SCAN single point with band energies (11 atoms, 243 k-points, bands at 338 k-points): 21 s on 16 vCPUs (Intel Xeon).", "r²SCAN single point with density of states (11 atoms, 135 k-points, 1,080-point k-mesh for the density of states): 12 s on 16 vCPUs (AMD EPYC).", "r²SCAN+SOC single point with density of states (11 atoms, 135 k-points, 1,080-point k-mesh for the density of states): 70 s on 16 vCPUs (Intel Xeon).", "Together these used 85 vCPU-minutes."]}}